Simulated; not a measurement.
{"formula": "Na3Mg(CO3)2Cl", "space_group": "Fd-3", "property": "large polarons", "method": {"name": "r²SCAN, by Fröhlich's model and Feynman's solution of it, from the band masses, the Born charges and the vibrations at Γ", "program": "dft", "known_error": "In our tests on six simple semiconductors and halides, the electrons' coupling lay within 20% of the value that follows from measurements in five (listed by Devreese, arXiv:cond-mat/0004497) and was half of it in CuCl (whose measured phonon we took from memory), and holes, edges of d or f bands and compounds of Pb, Bi or Po weren't tested."}, "notes": ["Masses are in electron masses, at the polar phonons' energy from each band edge, and α is the Fröhlich coupling. The model leaves out short-range forces, which can trap a carrier whatever its α.", "The remaining notes are on the crystal's structure and ground state.", "The gap in r²SCAN is typically 20 to 30% too narrow, by our tests."], "caution": "Some of these results are doubtful; see the notes after them.", "values": {"electron_frohlich_coupling": 3.34, "electron_polaron_binding_meV": 188, "electron_polaron_mass_m_e": 1.2, "hole_frohlich_coupling": 15.2, "hole_polaron_binding_meV": null, "hole_polaron_mass_m_e": null, "mean_longitudinal_polar_phonon_meV": 54}, "structure": {"origin_choice": 2, "cell": {"a": 14}, "sites": [["Na", "48f", 0.3981, 0.125, 0.125], ["Mg", "16c", 0, 0, 0], ["C", "32e", 0.2169, 0.2169, 0.2169], ["O", "96g", 0.014, 0.1046, 0.2711], ["Cl", "16d", 0.5, 0.5, 0.5]], "relaxed_in": "r²SCAN", "starting_structure": "a measured one from the Crystallography Open Database"}, "ground_state": {"method": "r²SCAN", "program": "dft", "energy_above_hull_meV_per_atom": 0, "magnetic_order": "none"}, "notes_on_the_results": {"notes": ["ε∞ is 2.29 and ε₀ is 5.63, and 1/ε∞ − 1/ε₀, as a mean over directions, is 0.259. The longitudinal polar modes that screen most lie between 27 and 190 meV. One mean stands for them only roughly.", "Electrons, at Γ: the conductivity mass is 0.59, and α uses ⟨√m⟩² = 0.59. Summed over the polar modes, α is 3.34, and with a mean phonon of 54 meV the length √(ħ/2mω) is 11.0 Å. The polaron is bound by 188 meV, and its mass is 1.2.", "Holes, at Γ: the conductivity mass is 11, and α uses ⟨√m⟩² = 12, over 4 bands. Summed over the polar modes, α is 15.23, and with a mean phonon of 54 meV the length √(ħ/2mω) is 2.4 Å. The polaron is bound by 1470 meV, and its mass is 12000. The bands' mixing, which is left out, would make the polaron heavier. By direction and band, the masses run from about 3.7 to 61 or more, so one mass stands for them only roughly. The polaron's binding and mass count as no value, since so strongly coupled a carrier may well trap itself and hop, which a large polaron's model doesn't describe."]}, "run_times": {"this_property": ["r²SCAN DFPT Γ-point phonons, permittivity and Born charges with their ground state (52 atoms, 16 k-points, further k-points of its own for the field's response): 62 s on 16 vCPUs (AMD EPYC).", "r²SCAN single point with band energies (52 atoms, 16 k-points, bands at 56 k-points): 39 s on 16 vCPUs (AMD EPYC).", "Together these used 27 vCPU-minutes."]}}